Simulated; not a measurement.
{"formula": "Li2HgZnF6", "space_group": "R3", "property": "spin–orbit splittings at the band edges", "method": {"name": "r²SCAN with spin–orbit coupling", "program": "dft", "known_error": "In our tests on 11 semiconductors with no atom heavier than tellurium, r²SCAN's split-off energies were typically 5% under the measured ones (in Carrier and Wei, arXiv:cond-mat/0403409), while its gaps are usually too narrow, and its spin splittings have had only one test against measurement (Sakano et al., arXiv:1205.3005)."}, "notes": ["The bands, and so the gap, were made self-consistent with spin–orbit coupling, with no atom moved.", "Coordinates of k are in the reciprocal axes of the conventional cell.", "The remaining notes are on the crystal's structure and ground state.", "The gap of a halide in r²SCAN is typically 25 to 35% too narrow, by our tests.", "With spin–orbit coupling a gap in r²SCAN is usually too narrow, so it needn't be nearer the real one than the gap without."], "values": {"r²SCAN_gap_without_the_coupling_eV": 3.08, "r²SCAN_gap_with_the_coupling_eV": 2.96, "valence_top_at": "near k = (0.02, 0.01, 0.03)", "conduction_bottom_at": "Γ", "valence_spin_splitting_meV": 6, "valence_spin_splitting_coefficient_α_eV_Å": 0.09, "conduction_spin_splitting_meV": 0, "conduction_spin_splitting_coefficient_α_eV_Å": "under 0.05"}, "structure": {"cell": {"a": 5.257, "c": 13.915}, "sites": [["Li", "3a", 0, 0, 0], ["Li", "3a", 0, 0, 0.4894], ["Hg", "3a", 0, 0, 0.2181], ["Zn", "3a", 0, 0, 0.7015], ["F", "9b", 0.0117, 0.3271, 0.0919], ["F", "9b", 0.0184, 0.6059, 0.2645]], "relaxed_in": "r²SCAN", "starting_structure": "a calculated one from the Alexandria database"}, "ground_state": {"method": "r²SCAN", "program": "dft", "energy_above_hull_meV_per_atom": 30, "magnetic_order": "none"}, "notes_on_the_results": {"notes": ["Without the coupling, neither edge is a threefold level that lies clear of the other bands, so no split-off energy is given.", "Spins at the valence edge: the band's two branches lie 6.0 meV apart. The edge lies 0.037 Å⁻¹ from Γ, where time reversal makes them meet, and 1.8 meV higher than the band there. Near Γ they part by 2αk, with a linear coefficient α of 0.09 eV Å across [0 0 1] and under 0.05 along it. The spins keep mostly to one axis, along [0 0 1]. Their component along it makes up 100% of their squared length, with each direction of k weighted by its splitting squared. But the spin–orbit field that splits the branches keeps less to one axis than the spins do, since they follow it more fully along some axes than along others. The field's share, which is the largest α² over the sum of α² along α's three principal axes, is 47%, and counts as the overall share. Rashba's pattern makes up 0% of the spins' squared length, with the same weights.", "Spins at the conduction edge: the band's two branches lie within 1 meV of each other. Near Γ they have no splitting that is linear in k, or one with a coefficient under 0.05 eV Å. The fit gives about 0.023, which is too small to be resolved here."]}, "run_times": {"this_property": ["r²SCAN+SOC single point with band energies (10 atoms, 98 k-points, with a search for the band edges over many further k-points): 12 s on 16 vCPUs (Intel Xeon)."]}}